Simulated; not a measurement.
{"formula": "Rb6MoP4", "space_group": "P6_3mc", "property": "effective masses", "method": {"name": "r²SCAN+rVV10 without spin–orbit coupling or phonons, as the bare bands' conductivity masses, averaged over each edge's carriers at 300 K", "program": "The DFT code and BoltzTraP2 26.3.1"}, "notes": ["A carrier's mass is the harmonic mean over directions.", "The distance to the next band is the least at one k-point, among the states within 0.1 eV of the edge."], "caution": "Some of these results are doubtful; see the notes after them.", "structure": {"cell": {"a": 10.326, "c": 8.26}, "sites": [["Rb", "6c", 0.1457, 0.8543, 0], ["Rb", "6c", 0.4666, 0.5334, 0.3121], ["Mo", "2b", "1/3", "2/3", 0.7065], ["P", "2b", "1/3", "2/3", 0.9853], ["P", "6c", 0.2098, 0.7902, 0.6179]], "relaxed_in": "r²SCAN+rVV10", "starting_structure": "a calculated one from the Alexandria database"}, "values": {"electron_mass_mₑ": 2.1, "electron_masses_by_direction_mₑ": {"in the ab plane": 1.9, "along c": 2.5}, "electron_density_of_states_mass_mₑ": 3.0, "effective_density_of_conduction_states_at_300_K_per_cm3": 1.3e+20, "conduction_bottom_at": "K", "distance_to_the_next_conduction_band_eV": 0.28, "hole_mass_mₑ": 1.9, "hole_masses_by_direction_mₑ": {"in the ab plane": 1.7, "along c": 2.4}, "hole_density_of_states_mass_mₑ": 1.8, "effective_density_of_valence_states_at_300_K_per_cm3": 6.3e+19, "valence_top_at": "Γ", "distance_to_the_next_valence_band_eV": 0.16}, "ground_state": {"method": "r²SCAN+rVV10", "program": "dft", "energy_above_hull_meV_per_atom": 0, "magnetic_order": "none"}, "notes_on_the_results": {"notes": ["The gap of these bands, 0.67 eV, is well under HSE06's with spin–orbit coupling, 1.13, so their edges may be other states than the real ones, or have other shapes.", "The remaining notes are on the crystal's structure and ground state.", "At its size, the gap in r²SCAN+rVV10 is typically 20 to 40% too narrow, by our tests, and can be under half the real one."], "on_the_method": {"known_error": "These bands' gap is far from HSE06's, which our tests don't cover, and a light band's mass can then be off by a factor of two or more."}}, "run_times": {"this_property": ["r²SCAN+rVV10 single point with band energies, 6 runs (22 atoms, 36 k-points): from 10 s (bands at 12 k-points) to 3.0 min (bands at 320 k-points) on 16 vCPUs, summing to 6.1 min.", "BoltzTraP2, band interpolation and Boltzmann transport (22 atoms, 8 bands, 199 irreducible k-points): 5 s on 4 vCPUs (Intel Xeon).", "Together these used 98 vCPU-minutes."]}}